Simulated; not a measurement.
{"formula": "In2NpBr4F2", "space_group": "C2/m", "property": "refractive index and optical absorption", "method": {"name": "r²SCAN+rVV10 by independent particles, moved to HSE06's gap, without excitons, local fields, phonons or spin–orbit coupling", "program": "dft", "known_error": "We have no test on magnets, and in our tests on 54 other crystals with direct gaps over 1.2 eV, it missed the refractive index measured below the gap by 3% on average."}, "notes": ["Spin–orbit coupling, which is left out, splits a partly filled f shell, and may change the gap and this spectrum markedly.", "The onsets share the error of HSE06's gap. We have no test on such magnets, and in our tests on four magnetic dioxides of actinides HSE06 missed the measured gap by 0.3 eV on average.", "Coordinates of k are in the reciprocal axes of the conventional cell.", "The remaining notes are on the crystal's structure and ground state.", "A partly filled 5f shell has several states in r²SCAN, and a calculation can end in one that is up to 0.1 eV per atom above the lowest, with another gap and another ranking of the magnetic orders.", "The ground state's moments on neptunium are the spins alone, without the orbital moments that spin–orbit coupling brings. The real moments on neptunium, and their order, may be quite different, or they may vanish.", "r²SCAN puts the filled 5f levels of neptunium too high and the empty ones too low, so the real gap may be much wider than r²SCAN's, as it was by 1.5 to 2 eV in our tests of three dioxides.", "r²SCAN+rVV10 can choose the wrong magnetic order, or give one to a crystal that really has none."], "caution": "The crystal's structure or ground state is in some doubt; see the notes after the results.", "values": {"refractive_index_at_long_wavelengths": 2.1, "electronic_permittivity": 4.4, "refractive_index_at_589_nm": 2.23, "refractive_index_at_589_nm_by_polarisation": {"at 48° from c": 2.05, "along b": 2.27, "at 37° from a": 2.37}, "birefringence_at_long_wavelengths": 0.239, "birefringence_at_589_nm": 0.314, "abbe_number": null, "onset_of_direct_absorption_at_1_per_μm_eV": 2.46, "onset_above_band_gap_eV": 0.1, "onset_of_direct_absorption_at_10_per_μm_eV": 4.16, "direct_absorption_at_589_nm_per_μm": 0, "efficiency_of_an_ideal_solar_cell_0.5_μm_thick_by_direct_absorption_percent": 13.1}, "structure": {"cell": {"a": 11.675, "b": 7.744, "c": 5.719, "beta": 100.49}, "sites": [["In", "4i", 0.3082, 0, 0.6642], ["Np", "2a", 0, 0, 0], ["Br", "8j", 0.1122, 0.2557, 0.7812], ["F", "4i", 0.1414, 0, 0.2871]], "relaxed_in": "r²SCAN+rVV10", "starting_structure": "a calculated one from the Alexandria database"}, "ground_state": {"method": "r²SCAN+rVV10", "program": "dft", "energy_above_hull_meV_per_atom": 176, "magnetic_order": "ferromagnetic", "kind_of_order_is_decided_in_this_method": false}, "notes_on_the_results": {"notes": ["Every transition is moved up by 0.99 eV, which makes the least direct gap 2.36 eV, as in HSE06. That is also its band gap.", "The transition across r²SCAN+rVV10's least direct gap, at the zone-boundary point k = (0.5, 0.5, −0.5), is forbidden or nearly so: its Kane energy 2|p|²/m is under 0.01 eV. The first transition at that point whose mean Kane energy is 1 eV or more lies 2.69 eV higher.", "Some polarisation reaches 1 per μm at 2.43 eV, and at 2.71 eV all of them do, a spread of 0.28 eV. The first polarisation lies at 31° from c and the last at 47° from a, 84° apart.", "Up to 9 eV, the mean ε₂, smoothed by 0.1 eV, has peaks of 1.2 at 3.2 eV and 6.8 at 6.5 eV.", "The mean index rises by 0.2157 from 656 to 486 nm, for an Abbe number of 5.7, which doesn't count, since the crystal absorbs at or near those wavelengths.", "Sunlight (AM1.5G) offers 8.0 mA/cm² above the band gap of 2.36 eV, of which a film 500 nm thick on a mirror, with no reflection at its front, absorbs 6.9. With only the radiative loss of a perfect absorber with that gap, a film's efficiency would be 13.1%.", "In a magnet one shift for all transitions is crude, and those within an ion's own shell, which colour many such crystals, are missing. Local fields would lower the index and the absorption most for light polarised perpendicular to its chains. With Np, spin–orbit coupling could lower the edge by anything from almost nothing to about 1.2 eV, and no value from this spectrum is corrected for that. If p, d or f levels of Np form a band edge, spin–orbit coupling mixes them, which can brighten a weak or forbidden transition, though not one that parity forbids, and can shrink the spread between polarisations. r²SCAN+rVV10 misplaces the f levels of Np, so the transitions from or to them are unreliable.", "The remaining notes are on the crystal's structure and ground state.", "The crystal's relaxation moved far from the starting structure.", "The magnetic order is undecided, since the lowest states are too close to rank with confidence.", "The gap depends on the order: in r²SCAN+rVV10 and on the same k-points, another state, with opposed spins and no net moment, has a gap that is 0.07 eV wider."]}, "run_times": {"this_property": ["HSE06 single point with band energies, 2 runs (9 atoms, 36 k-points, bands at 6 k-points, spin-polarised): 3.4 to 8.6 min each on 16 vCPUs (Intel Xeon).", "PBEsol+U single point, 3 runs (9 atoms, 12 k-points, spin-polarised): 9 to 63 s each on 4 vCPUs (Intel Xeon), summing to 99 s.", "PBEsol+U search for the lowest filling of the orbitals (9 atoms, 12 k-points, spin-polarised, light settings): 1.7 min on 4 vCPUs (Intel Xeon).", "r²SCAN+rVV10 single point with independent-particle optics, 2 runs (9 atoms, 196 k-points, spin-polarised): 47 s (1 k-point for the optics, 27 empty bands) and 3.0 min (58 empty bands, k·p interpolation between the k-points) on 16 vCPUs (AMD EPYC).", "Together these used 4.4 vCPU-hours."]}}